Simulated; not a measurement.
{"formula": "MnSn2", "space_group": "I4/mcm", "property": "relaxed structure and ground state", "method": {"name": "optB86b-vdW", "program": "VASP 6.6.1", "in_general": "The crystal is relaxed with density functional theory in VASP, a plane-wave PAW code, using optB86b-vdW, a nonlocal van der Waals functional, with spin. DFT starts from a learned potential's guess (PET-MAD or PET-OMat) where that lies near the starting structure, and from the starting structure too where the guess goes far. A few collinear magnetic orders are tried wherever a moment survives, and the relaxation keeps the starting symmetry unless such an order lowers it. All this is at 0 K, for perfectly ordered crystals, without zero-point energy, spin–orbit coupling or a Hubbard U. VASP gives the energies, forces and stresses, and our own optimiser moves the atoms and the cell, with the stress corrected for the finite cutoff.", "caveats": ["This functional's exchange is a GGA's, which makes a magnetic insulator's gap far too narrow, or closes it. In our test rev-vdW-DF2 gave NiCl₂ 1.0 eV, where HSE06 gave 4.2."]}, "notes": ["This functional's exchange is a GGA's, which makes a magnetic insulator's gap far too narrow, or closes it. In our test rev-vdW-DF2 gave NiCl₂ 1.0 eV, where HSE06 gave 4.2."], "structure": {"cell": {"a": 6.606, "c": 5.382}, "sites": [["Mn", "4a", 0, 0, 0.25], ["Sn", "8h", 0.1632, 0.6632, 0]], "relaxed_in": "optB86b-vdW", "starting_structure": "a measured one from the Crystallography Open Database", "before_relaxation": {"space_group": "I4/mcm", "cell": {"a": 6.644, "c": 5.421}, "sites": [["Mn", "4a", 0, 0, 0.25], ["Sn", "8h", 0.1614, 0.6614, 0]]}}, "values": {"volume_Å3_per_atom": 19.57, "density_g_per_cm3": 8.27, "formation_energy_eV_per_atom": -0.006, "band_gap_eV": 0.0, "magnetic_order": "antiferromagnetic", "net_spin_moment_μB_per_formula_unit": 0.0, "largest_atomic_spin_moment_μB": 2.58}, "measured": ["Measured at 157 K: a = 6.644 Å and c = 5.421 Å (Dong and DiSalvo, Acta Crystallographica E, 2005; COD 2207460). The relaxed volume is 1.9% smaller. In the measured cell, the relaxed fractional coordinates put every atom within 0.02 Å of its measured place."], "notes_on_the_results": {"notes": ["Relaxed MnSn₂: space group I4/mcm, 6 atoms in the primitive cell, 19.57 Å³ per atom, 8.27 g/cm³", "Neighbours: Mn has 2 Mn at 2.69 Å and 8 Sn at 2.81 Å. Sn has 4 Mn at 2.81 Å and 11 Sn at 3.05 to 3.50 Å.", "Formation energy: −0.006 eV per atom, from antiferromagnetic γ-Mn (space group I4/mmm, not its usual form) and white Sn (space group I4_1/amd; optB86b-vdW puts this form 23 meV per atom lower than grey Sn).", "Magnetism: antiferromagnetic, with no net moment. Spins are parallel out to 2.69 Å, and opposed in half of the Mn–Mn pairs at 4.67 Å and in 2/5 at 5.39 Å. The spins form alternating (110) layers, 4.7 Å apart. The moments within atomic spheres, whose radii are about 0.4 of each atom's shortest bond and so grow with it, are Mn ±2.58; Sn ±0.07 and 0.00 μB.", "This is the lowest state found from 16 collinear starts. On the structure relaxed from parallel spins, rougher runs with fewer k-points give the states these energies in meV per Mn, by the share of Mn–Mn pairs that are opposed: parallel, 0; this order (none at 2.69 Å, half at 4.65 Å and all at 6.57 Å), +5.0; half at 2.69 Å, all at 4.65 Å and none at 6.57 Å, +17.3; none at 2.69 Å, half at 4.65 Å and half at 6.57 Å, +22; all at 2.69 Å, all at 4.65 Å and none at 6.57 Å, +125. With each relaxed and with the full k-points, this state lies 7.8 meV per Mn below parallel spins. The list leaves out further states, from +61 up.", "This order strains the crystal by up to 0.3%, which is averaged out in the structure above.", "Band gap (optB86b-vdW): none, so it is a metal. The density of states at the Fermi level, averaged over about 0.1 eV, is 0.61 per eV per atom."]}, "run_times": {"this_calculation": ["VASP, optB86b-vdW single point, 22 runs: from 31 s (6 atoms, 45 k-points, spin-polarised, light settings) to 7.4 min (12 atoms, 216 k-points, spin-polarised) on 16 vCPUs, summing to 59 min.", "VASP, optB86b-vdW single point, 4 runs (24 atoms, spin-polarised): from 8.9 min (64 k-points, light settings) to 16 min (108 k-points) on 32 vCPUs, summing to 45 min.", "The learned potential PET-OMat, finite-difference Hessian to precondition DFT's relaxation, 4 runs: from 8 s (12 atoms) to 11 s (24 atoms) on 4 vCPUs (AMD EPYC), summing to 39 s.", "VASP, optB86b-vdW relaxation, 3 runs (spin-polarised): from 3.3 min (6 atoms, 192 k-points, 4 steps) to 18 min (12 atoms, 180 k-points, 3 steps) on 16 vCPUs, summing to 29 min.", "VASP, optB86b-vdW relaxation (24 atoms, 75 k-points, spin-polarised, 5 steps): 31 min on 32 vCPUs (AMD EPYC).", "VASP, optB86b-vdW single point with band energies (12 atoms, 216 k-points, bands at 109 k-points, spin-polarised): 18 min on 16 vCPUs (Intel Xeon).", "Together these used 69 vCPU-hours."]}}